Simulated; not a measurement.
{"property": "core-level binding energies and their shifts (XPS)", "surface": "bare Si₀.₅Ge₀.₅(100), with buckled dimers (p(2×2))", "species": "MoO2Cl2 (dichlorodioxomolybdenum), after a reaction on the surface. It is split into ClMoO2 (bonded to the surface's Ge and Si) and Cl (bonded to the surface's Si). Within the adsorbate 1 Mo–Cl bond opened.", "structure_from": "r²SCAN+rVV10 in our DFT code relaxed it, after a search with a learned potential. That search was for the whole adsorbate and met this product on the way, so other products may lie lower, and the barrier to it wasn't calculated. In that functional it lies at -3.03 eV from the clean slab and the free adsorbate.", "series": ["Core levels of the products of the adsorption of compounds of Mo on bare Si₀.₅Ge₀.₅(100), with buckled dimers (p(2×2)), changing the ligands", "Core levels of the products of the adsorption of MoO2Cl2 on the bare (100) faces of group IV, changing the crystal", "Core levels of the products of the adsorption of MoO2Cl2 on Si₀.₅Ge₀.₅(100), changing how the surface is ended"], "slab": "The slab was cut from the bulk crystal, with 7 atomic layers and an H-capped back. The lowest 2 layers and their H are held. Here its cell has 28 Si, 28 Ge, 16 H, Mo, 2 O and 2 Cl in all, on 1.22 nm², which makes 0.82 of the added species per nm². The alloy is one random arrangement, with each layer half Ge and every dimer Si–Ge, whereas Ge gathers at a real face.", "definition": "A binding energy is the energy that takes one electron out of that atom's core shell, with the other electrons relaxed and the nuclei held, as in the main line of an X-ray photoelectron spectrum (XPS). It counts from the clean face's vacuum level, with the substrate's own lines held where they are on the clean face, as spectra are aligned in practice. A measured spectrum counts from the sample's Fermi level, and so lies several eV lower, so it's the distances between the lines here, the substrate's included, that compare with one. A shift is this line less the other, so that a positive one is a higher binding energy. Its initial-state part is the change in the depth of the shell's Kohn–Sham level without a hole, and its final-state part is the rest, which is negative where the hole is better screened. Satellites, multiplets and vibrations are left out.", "method": "Plane-wave PAW DFT in VASP 6.6.1, in r²SCAN, HSE06 and PBEsol, all on that one structure, with a cutoff of 450 eV, real-space projectors, Gaussian smearing of 0.05 eV, a shifted 2×2 mesh, and the Coulomb kernel cut off across the vacuum. The PAW files are Si_GW, Ge_d, H, Mo_sv, O and Cl_GW. Each energy is the difference of two self-consistent total energies, with and without the hole (ΔSCF). The hole is spherical and has no spin, and the rest of the core is frozen. The runs have no spin. The electron leaves the slab. Our own classical correction turns the thin slab, with a hole in every cell, into a thick solid with one hole. It treats the hole as a charge in a layered dielectric (after Komsa and Pasquarello, Phys. Rev. Lett. 110, 095505, 2013), whose permittivity is the slab's own answer to a field in r²SCAN. With a hole the bands' fillings are held, with few or no empty bands, so VASP's warnings of too few bands and of their order are expected. The energy is minimised until a step gains under 3 meV, or for at most 16 steps (twice, if those still gain over 30), in PBEsol from the ground state's orbitals, and then in each other functional from the last one's. That aims at the state which grows out of the ground state, though where the hole pulls an empty level down, electrons can drift into it. Ge's 3d shell is in the valence, so a hole in its 3p shell stands in for one in 3d. HSE06 took one point of that mesh, plus r²SCAN's change from there to the whole mesh. Charges are Bader's, from critic2, and count the hole's own. They're only a rough guide to a shift, since a hole makes its atom's basin swell, and the border between two atoms of one element moves easily. So a species' gain of Bader electrons overstates what the hole draws from the slab, most of all where its atom is bonded to the surface. A bond here is a distance within about 0.4 Å of the sum of two covalent radii.", "scale": "", "known_errors": "Our lab check was on bare and ended faces of Si, Ge, diamond and SiC, small organic molecules on Si and Ge, and bare III–V faces. r²SCAN missed 31 measured shifts between two lines of one element in one sample by 0.12 eV on average, or 25% of their mean size (HSE06 by 0.12 eV and PBEsol by 0.14 eV), and by 0.6 at most, and had the right sign in 24 of the 25 of 0.2 eV or more. It missed 6 distances between lines of unlike elements by 0.17 eV on average, or 0.06% (HSE06 by 0.16 eV and PBEsol by 0.24 eV), and by 0.3 at most. In a change of those from one species or surface to another it missed by 0.23 eV, or 25% of the changes' mean size. That met our own marks. It had no case like this one, with such a species on this sort of substrate, so these values' errors may be larger. A transition metal's own line in a compound is less sure: r²SCAN missed 6 measured shifts of Ti, Cr, Fe and Co between gases by 0.45 eV on average, or 18% (HSE06 by 0.30 eV). The scale of Mo is set in a metallic crystal, and carries over to other materials less well. On such scales r²SCAN's binding energies of gases were off from measurements by -0.1 to +0.1 eV for Sn, -1.2 to -0.3 eV for Ti, -1.1 to -0.3 eV for Cr, +0.3 to +0.4 eV for Fe and +0.2 to +0.9 eV for Co (at most 0.3%), and no other element was tested. A distance between such a line and another element's has that error too, and shifts between like compounds should be surer. On the molecules by which we chose the PAW files, r²SCAN's shifts differed on average from those of all-electron PySCF, whose whole core relaxes, by 0.17 eV for Mo (3%; 4 molecules; 0.04 eV in the final-state part alone), 0.09 eV for Cl (3%; 7 molecules; 0.03 eV in the final-state part alone), 0.03 eV for O (2%; 8 molecules; 0.05 eV in the final-state part alone), 0.18 eV for Si (7%; 6 molecules; 0.11 eV in the final-state part alone) and 0.04 eV for Ge (1%; 5 molecules; 0.10 eV in the final-state part alone). In tests on a few insulators and semiconductors, a line moved by 0.03 eV on average and 0.16 at most with the holes twice as far apart, at the same coverage (21 holes, in PBEsol); by 0.03 eV on average and 0.10 at most with a thicker slab (9 holes, in PBEsol); by 0.01 eV on average and 0.08 at most with a finer k-mesh (15 holes, in PBEsol); by 0.03 eV on average and 0.13 at most with a cutoff of 600 eV and exact projectors (9 holes, in r²SCAN). Between our thin slabs of one compound, the distance of the substrate's own lines from each other varies by up to about 0.4 eV (0.7 in SrTiO₃). No shift of a surface species from a free molecule was checked against measurements, and such a one also has the error of the face's vacuum level. The lines are for this coverage, and include the field of the species in the other cells. In three PBEsol tests outside metals, a quarter of the coverage moved a line by 0.14 to 0.37 eV, or 14 to 27% of the species' change to the vacuum level. A line also depends on its structure: bonds 0.02 Å shorter moved one molecule's Hf 4f by 0.22 eV.", "substrate": {"about": "Its own lines are of a hole on one atom near the clean slab's middle, which is only 4 Å under its outermost atoms, moved by their initial-state shifts to the mean of that element's atoms there.", "binding_energy_eV": {"Si 2p3/2": {"r²SCAN": 104.21, "HSE06": 104.23, "PBEsol": 104.29}, "Ge 3d5/2": {"r²SCAN": 33.92, "HSE06": 33.94, "PBEsol": 33.93}}, "standard_deviation_of_those_atoms'_levels_in_r²SCAN_eV": {"Si": 0.13, "Ge": 0.08}, "electronic_permittivity_in_the_slab's_middle_in_r²SCAN": 15.1, "change_of_the_vacuum_level_from_the_clean_face's_in_r²SCAN_eV": 0.18}, "lines": [{"line": "Mo 3d5/2", "atom": "Mo1", "which_is": "Mo in ClMoO2, bonded to 2 O and Cl, and to Ge of the surface", "atoms_like_it_with_itself": 1, "bond_lengths_ang": {"O": [1.67, 1.9], "Cl": [2.24], "surface Ge": [2.45]}, "height_over_the_clean_face's_outermost_heavy_atom_ang": 1.5, "doubt": "Its energy was slow to settle, probably as electrons drifted into a level that the hole pulls down. So every functional's value may include some or all of that transfer, and a measured line may be split, or lie higher. ", "binding_energy_eV": {"r²SCAN": 235.13, "HSE06": 235.61, "PBEsol": 234.75}, "shifts": [{"from": "free MoO2Cl2's Mo bonded to 2 O and 2 Cl", "eV": {"r²SCAN": -4.48, "HSE06": -4.66, "PBEsol": -4.4}, "initial-state_part_in_r²SCAN_eV": -0.92, "final-state_part_in_r²SCAN_eV": -3.56}], "in_r²SCAN": {"bader_charge_without_and_with_the_hole_e": [1.82, 1.42], "species'_gain_of_bader_electrons_with_the_hole": 0.94, "correction_for_the_hole's_images_already_included_eV": 2.25}}, {"line": "Cl 2p3/2", "atom": "Cl2", "which_is": "Cl, bonded to Si of the surface", "atoms_like_it_with_itself": 1, "bond_lengths_ang": {"surface Si": [2.1]}, "height_over_the_clean_face's_outermost_heavy_atom_ang": 1.3, "binding_energy_eV": {"r²SCAN": 203.58, "HSE06": 203.5, "PBEsol": 203.53}, "shifts": [{"from": "free MoO2Cl2's Cl bonded to Mo", "eV": {"r²SCAN": -2.96, "HSE06": -3.09, "PBEsol": -3.04}, "initial-state_part_in_r²SCAN_eV": -1.12, "final-state_part_in_r²SCAN_eV": -1.84}], "in_r²SCAN": {"bader_charge_without_and_with_the_hole_e": [-0.77, -0.04], "species'_gain_of_bader_electrons_with_the_hole": 0.2, "correction_for_the_hole's_images_already_included_eV": 2.5}}, {"line": "O 1s", "atom": "O3", "which_is": "O in ClMoO2, bonded to Mo, and to Si of the surface", "atoms_like_it_with_itself": 1, "bond_lengths_ang": {"Mo": [1.9], "surface Si": [1.68]}, "height_over_the_clean_face's_outermost_heavy_atom_ang": 1.0, "doubt": "Its energy was slow to settle, probably as electrons drifted into a level that the hole pulls down. So every functional's value may include some or all of that transfer, and a measured line may be split, or lie higher. ", "binding_energy_eV": {"r²SCAN": 535.98, "HSE06": 535.88, "PBEsol": 535.98}, "shifts": [{"from": "free MoO2Cl2's O bonded to Mo", "eV": {"r²SCAN": -2.41, "HSE06": -2.56, "PBEsol": -2.48}, "initial-state_part_in_r²SCAN_eV": -0.33, "final-state_part_in_r²SCAN_eV": -2.08}], "in_r²SCAN": {"bader_charge_without_and_with_the_hole_e": [-1.31, -0.83], "species'_gain_of_bader_electrons_with_the_hole": 0.45, "correction_for_the_hole's_images_already_included_eV": 2.4}}, {"line": "Cl 2p3/2", "atom": "Cl4", "which_is": "Cl in ClMoO2, bonded to Mo", "atoms_like_it_with_itself": 1, "bond_lengths_ang": {"Mo": [2.24]}, "height_over_the_clean_face's_outermost_heavy_atom_ang": 3.1, "doubt": "Its energy was slow to settle, probably as electrons drifted into a level that the hole pulls down. So every functional's value may include some or all of that transfer, and a measured line may be split, or lie higher. ", "binding_energy_eV": {"r²SCAN": 204.0, "HSE06": 204.0, "PBEsol": 203.95}, "shifts": [{"from": "free MoO2Cl2's Cl bonded to Mo", "eV": {"r²SCAN": -2.54, "HSE06": -2.59, "PBEsol": -2.62}, "initial-state_part_in_r²SCAN_eV": -0.24, "final-state_part_in_r²SCAN_eV": -2.3}], "in_r²SCAN": {"bader_charge_without_and_with_the_hole_e": [-0.47, 0.1], "species'_gain_of_bader_electrons_with_the_hole": 0.55, "correction_for_the_hole's_images_already_included_eV": 2.68}}, {"line": "O 1s", "atom": "O5", "which_is": "O in ClMoO2, bonded to Mo", "atoms_like_it_with_itself": 1, "bond_lengths_ang": {"Mo": [1.67]}, "height_over_the_clean_face's_outermost_heavy_atom_ang": 1.9, "doubt": "Its energy was slow to settle, probably as electrons drifted into a level that the hole pulls down. So every functional's value may include some or all of that transfer, and a measured line may be split, or lie higher. ", "binding_energy_eV": {"r²SCAN": 535.76, "HSE06": 535.79, "PBEsol": 535.78}, "shifts": [{"from": "free MoO2Cl2's O bonded to Mo", "eV": {"r²SCAN": -2.64, "HSE06": -2.65, "PBEsol": -2.69}, "initial-state_part_in_r²SCAN_eV": 0.16, "final-state_part_in_r²SCAN_eV": -2.8}], "in_r²SCAN": {"bader_charge_without_and_with_the_hole_e": [-0.77, -0.54], "species'_gain_of_bader_electrons_with_the_hole": 0.67, "correction_for_the_hole's_images_already_included_eV": 2.39}}, {"line": "Si 2p3/2", "atom": "Si6", "which_is": "surface Si bonded to Si and 2 Ge, and to Cl of the species", "atoms_like_it_with_itself": 1, "bond_lengths_ang": {"Si": [2.35], "Ge": [2.4, 2.53], "species Cl": [2.1]}, "height_over_the_clean_face's_outermost_heavy_atom_ang": -0.4, "binding_energy_eV": {"r²SCAN": 104.68, "HSE06": 104.71, "PBEsol": 104.72}, "shifts": [{"from": "the substrate's own line", "eV": {"r²SCAN": 0.47, "HSE06": 0.49, "PBEsol": 0.43}, "initial-state_part_in_r²SCAN_eV": 0.32, "final-state_part_in_r²SCAN_eV": 0.15}], "in_r²SCAN": {"bader_charge_without_and_with_the_hole_e": [0.85, -0.15], "correction_for_the_hole's_images_already_included_eV": 2.32}}, {"line": "Ge 3d5/2", "atom": "Ge7", "which_is": "surface Ge bonded to Si and Ge, and to Mo of the species", "atoms_like_it_with_itself": 1, "bond_lengths_ang": {"Si": [2.41], "Ge": [2.44], "species Mo": [2.45]}, "height_over_the_clean_face's_outermost_heavy_atom_ang": -0.5, "binding_energy_eV": {"r²SCAN": 34.39, "HSE06": 34.58, "PBEsol": 34.34}, "shifts": [{"from": "the substrate's own line", "eV": {"r²SCAN": 0.48, "HSE06": 0.65, "PBEsol": 0.42}, "initial-state_part_in_r²SCAN_eV": 0.56, "final-state_part_in_r²SCAN_eV": -0.08}], "in_r²SCAN": {"bader_charge_without_and_with_the_hole_e": [-0.19, -0.54], "correction_for_the_hole's_images_already_included_eV": 2.33}}, {"line": "Si 2p3/2", "atom": "Si8", "which_is": "surface Si bonded to 2 Si, and to O of the species", "atoms_like_it_with_itself": 1, "bond_lengths_ang": {"Si": [2.35, 2.37], "species O": [1.68]}, "height_over_the_clean_face's_outermost_heavy_atom_ang": -0.6, "binding_energy_eV": {"r²SCAN": 105.25, "HSE06": 105.35, "PBEsol": 105.22}, "shifts": [{"from": "the substrate's own line", "eV": {"r²SCAN": 1.04, "HSE06": 1.12, "PBEsol": 0.93}, "initial-state_part_in_r²SCAN_eV": 0.77, "final-state_part_in_r²SCAN_eV": 0.27}], "in_r²SCAN": {"bader_charge_without_and_with_the_hole_e": [0.5, -0.05], "correction_for_the_hole's_images_already_included_eV": 2.33}}], "agreement_of_the_functionals": {"shifts_whose_sign_they_agree_on": 8, "shifts_whose_sign_they_disagree_on": 0, "their_mean_span": "0.15 eV, or 7% of the shifts' mean size"}, "clean_face's_top_atoms'_binding_energies_in_r²SCAN_eV": ["Ge bonded to Si and 2 Ge, 0.0 Å deep: 33.40", "Si bonded to 3 Ge, 0.9 Å deep: 104.36", "Ge bonded to 2 Si and Ge, 0.0 Å deep: 33.38", "Ge bonded to 3 Si, 0.1 Å deep: 33.32", "Si bonded to Si and 2 Ge, 0.9 Å deep: 104.31", "Si bonded to 2 Si and Ge, 0.9 Å deep: 104.28", "Ge bonded to Si and 3 Ge, 1.5 Å deep: 33.81", "Si bonded to Si and 3 Ge, 1.6 Å deep: 104.17"], "structure": {"about": "In Å, with z along the outward normal. The atoms with lines are numbered, and the rest of the species and the slab's nearest atoms follow.", "cell_ang": [[11.067, 0.0, 0.0], [0.0, 11.067, 0.0], [0.0, 0.0, 23.0]], "atoms": ["Mo1 0.00 0.00 0.00", "Cl2 4.51 1.23 -0.19", "O3 -1.17 1.41 -0.50", "Cl4 1.54 0.60 1.51", "O5 -0.90 -1.35 0.39", "Si6 3.74 2.06 -1.96", "Ge7 1.12 -0.74 -2.05", "Si8 -0.99 1.21 -2.15", "Si 2.91 0.30 -3.28", "Si -2.70 -0.06 -3.15", "Si 0.31 2.88 -3.20", "Ge 5.62 3.02 -3.10", "Ge 0.05 -2.62 -3.18", "Ge 1.89 3.71 -1.45", "Ge -3.71 -1.67 -1.56", "Ge -1.28 -1.18 -4.72", "Si 1.50 1.54 -4.72", "Si -2.07 -3.29 -2.35", "Ge 4.31 4.31 -4.68"]}, "run_times": ["the ground state of a slab in VASP, in PBEsol and then r²SCAN, with its answer to a field (77 atoms): 990 s on 16 vCPUs (AMD EPYC).", "the ground state of a slab in VASP, in PBEsol and then r²SCAN and then HSE06 (77 atoms): 1,368 s on 16 vCPUs (AMD EPYC).", "a core hole of a slab in VASP, in PBEsol and then r²SCAN, 8 runs (77 atoms): 365 to 818 s each on 16 vCPUs (AMD EPYC, Intel Xeon).", "a core hole of a slab in VASP, in PBEsol and then r²SCAN and then HSE06, 8 runs (77 atoms): 985 to 1,502 s each on 16 vCPUs (AMD EPYC, Intel Xeon)."]}